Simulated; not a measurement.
{"formula": "MgHgSi2P4", "space_group": "I-4", "property": "point defect", "of": {"defect": "Mg vacancy"}, "method": {"name": "DD-RSH-CAM supercell at one k-point, with the atoms held where r²SCAN left them after a search in PBEsol, and corrected for its size", "program": "VASP 6.6.1, with our DFT code for the band gap and the permittivities, and pydefect 0.10.1 for the correction"}, "notes": ["Charges from +4 to −2 were calculated, in a supercell of 48 atoms whose images lie 10.4 Å apart. There, at one mean-value k-point, away from Γ, VASP relaxed 29 defect structures with PBEsol, and then, with r²SCAN, the best at each charge that the defect held. A relaxation stops, often at its first step in the second functional, once it is predicted to gain under 4 meV more in the first or 8 meV in the second, and that gain is counted. One that runs out of steps may have up to 50 meV left. The size correction (after Kumagai and Oba) uses a static permittivity of 12.2 to 13.0 by axis.", "At a charge of 0 or above, the vacancy's holes can bond the anions around it in many ways. So further starting structures brought those anions together, or moved one towards the empty site. The most promising new structures, if any, were also relaxed in r²SCAN, and count where it finds them clearly lower. A still lower one isn't ruled out.", "The remaining notes are on the crystal's structure and ground state.", "The gap in r²SCAN is typically 20 to 30% too narrow, by our tests."], "caution": "Some of these results are doubtful; see the notes after them.", "structure": {"cell": {"a": 5.675, "c": 10.427}, "sites": [["Mg", "2a", 0, 0, 0], ["Hg", "2c", 0, 0.5, 0.25], ["Si", "2b", 0, 0, 0.5], ["Si", "2d", 0, 0.5, 0.75], ["P", "8g", 0.2064, 0.7467, 0.6231]], "relaxed_in": "r²SCAN", "starting_structure": "a calculated one from the Open Quantum Materials Database"}, "values": {"host_band_gap_eV": 2.23, "stable_charges": null, "transition_levels": [{"charges": "+4/+3", "above_valence_band_eV": null, "below_conduction_band_eV": null}, {"charges": "+3/-1", "above_valence_band_eV": null, "below_conduction_band_eV": null}, {"charges": "-1/-2", "above_valence_band_eV": 0.84, "below_conduction_band_eV": 1.39}]}, "ground_state": {"method": "r²SCAN", "program": "our DFT code", "energy_above_hull_meV_per_atom": 0, "magnetic_order": "none"}, "notes_on_the_results": {"notes": ["VASP then ran DD-RSH-CAM on seven of the defect's structures and on the perfect cell, with the atoms held. Those are the states that were stable in r²SCAN or might become so. The valence-band top is the perfect cell's highest level, moved by r²SCAN's step from its k-point to the true top, and the gap of 2.2 eV is DD-RSH-CAM's by our DFT code. These values leave out spin–orbit coupling, which hardly changes the ground state's gap. DD-RSH-CAM's share of exact exchange falls from 100% at short range to 10% at long range, which is the inverse of the crystal's electronic permittivity, and is half way between at 0.4 Å.", "A hybrid can put a charge's structures and spins in another order than r²SCAN does, and tends to favour bonds between anions. So any other one that r²SCAN had relaxed was to be repeated too, if by r²SCAN's differences of energy it would come within 0.2 eV of being stable in DD-RSH-CAM, within 0.5 eV at a charge that DD-RSH-CAM hadn't yet run, or within 0.8 eV where it has more such bonds than r²SCAN's choice. That added one run, at a charge of +1, but that changes none of the stable states.", "The level (−1/−2) lies 0.84 eV above the valence-band top and 1.39 eV below the conduction-band bottom.", "At a charge of −2, its 4 nearest P (at first 2.53 Å away) move about 0.2 Å inwards. At a charge of −1, with one unpaired electron and 54% of the atoms' spin on one P, its 4 nearest P (at first 2.53 Å away) move by up to 0.2 Å inwards. At a charge of +3, with one unpaired electron and 51% of the atoms' spin on one Si, one P atom nearby moves 2.6 Å, into the empty site, and then has 3 P at 2.26 to 2.37 Å. At a charge of +4, one P atom nearby moves 2.6 Å, into the empty site, and then has 3 P at 2.26 to 2.36 Å.", "With self-interaction taken out, the study in r²SCAN traps a hole 0.80 eV from the valence-band top, at a charge of −1. Methods can differ by half an eV or more on such a carrier, even on one structure.", "Another state at a charge of −1 isn't counted, since a carrier has a wide orbital, which in so small a cell gains too much by exchange with itself.", "At a charge of +3 and +4 it has in effect become P on Mg's site beside a vacancy of P. No barrier to that change was calculated, so a plain vacancy may persist, with other levels. Only the nearest neighbours are listed, so longer bonds may be left out.", "The study in r²SCAN has these doubts, which the hybrid hasn't tested. With the Fermi level at the valence-band top, Si on Mg's site and a distant vacancy of Si together cost 1.5 eV less, so there this vacancy may turn into such a pair.", "Separate calculations, on this crystal or similar ones, suggest that, at a charge of +3 or +2, the vacancy may have a lower structure than this search found. So the values that this is estimated to change most aren't given, and others may be off by some tenths of an eV. The other values and notes are for the structures that were found, which may persist behind a barrier that wasn't calculated."], "on_the_method": {"known_error": "This sort of defect wasn't checked systematically, but donors' levels deeper than 0.1 eV were 0.4 eV from measured ones on average, and anion vacancies' 0.2 eV."}}, "run_times": {"this_property": ["Our DFT code, r²SCAN DFPT permittivity and Born charges with their ground state (8 atoms, 5×5×5 k-mesh, further k-points of its own for the field's response): 16 s on 16 vCPUs (AMD EPYC).", "Our DFT code, RPA@r²SCAN dielectric matrix at one q-point with its ground state (8 atoms, 4 k-points, 700 empty bands, 150 eV screening cutoff): 11 s on 16 vCPUs (AMD EPYC).", "Our DFT code, DD-RSH-CAM single point (8 atoms, 4×4×4 k-mesh): 30 s on 16 vCPUs (AMD EPYC).", "Our DFT code, DD-RSH-CAM's screened stand-in single point with band energies (8 atoms, 4×4×4 k-mesh, bands at 6 k-points): 62 s on 16 vCPUs (AMD EPYC).", "Our DFT code, r²SCAN single point (8 atoms, 4×4×4 k-mesh): 7 s on 4 vCPUs (AMD EPYC).", "Our DFT code, HSE06 single point with band energies (8 atoms, 4×4×4 k-mesh, bands at 6 k-points): 59 s on 16 vCPUs (AMD EPYC).", "Our DFT code, r²SCAN single point with band energies (8 atoms, 5×5×5 k-mesh, bands at 4 k-points): 7 s on 4 vCPUs (AMD EPYC).", "Our DFT code, r²SCAN DFPT Γ-point phonons, permittivity and Born charges with their ground state (8 atoms, 5×5×5 k-mesh, further k-points of its own for the field's response): 32 s on 16 vCPUs (AMD EPYC).", "pydefect, finite-size charge corrections, 44 runs: 2 to 3 s each on 4 vCPUs, summing to 96 s.", "Its runs, timed or not, include those on the perfect crystal, and the semilocal search for the defect's structures."]}}